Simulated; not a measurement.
{"material": "Sc on InGaP₂(110)", "family": "semiconductors under one contact", "design": {"semiconductor": "InGaP2", "face": "(110)", "contact": "Sc"}, "name": "Sc on InGaP₂(110)", "semiconductor": "InGaP2", "semiconductor_face": "(110)", "contact": "Sc", "contact_structure": "hcp", "contact_space_group": "P6_3/mmc", "spin": "none, so any magnetic order is left out", "terminating_element": null, "segregated_element": null, "method": "Periodic cells of alternating semiconductor and contact, each with two interfaces and its own orientation of the contact, which takes the strain. The learned potential PET-MAD chose each cell's endings and arrangement. Our DFT code then relaxed all but the semiconductor's middle in r²SCAN (PAW, 480 eV). A barrier joins r²SCAN's Fermi level to the bulk's HSE06 band edges through the electrostatic potential in that middle, with spin–orbit coupling in the valence edge. It and the interface energy are means of the cell's two interfaces. The interface energy is against the bulk semiconductor and the strained contact, whose strain energy is the learned potential's, at the chemical potentials given, which are in the middle of any range that is left free, and against the pure element for any added atoms. That with no reservoir has each cell at the potentials that favour it least, of those that the two crystals allow with the difference between the two mixed elements held as given. A relaxation has settled once its forces are under 0.12 eV/Å and the next step promises under 0.03 eV, or once they are under 0.35 eV/Å and two steps have gained under 0.03 eV.", "check_against_measurements": {"summary": "The calculated electron barriers were compared with 84 published values, for cleanly laid metals and a few silicides on 16 semiconductors, and their difference between two semiconductors under one contact was 0.42 eV off (root mean square), or 0.38 eV without two partly finished cases. Diamond, SiC, GaN and ZnO were then set aside, as their barriers had been 0.6 to 1.2 eV off in separate checks of changing the contact, and on the other eleven it was 0.30 eV off, against 0.58 eV for predicting none, with barriers that were 0.16 eV too low on average, and nearly 0.4 eV on ZnS, ZnTe and CdTe. The difference between two contacts on one III–V crystal was worse than predicting none, and so was that between two nitrides or other such compounds on Si or Ge. On Ge, counting a later comparison, six of the seven contacts that were calculated under 0.35 eV measure 0.49 to 0.60. The ordered alloys, InAs, GaSb, AlSb, AlP, BP, BAs, BeTe, CdSe, the polar faces of CdS, compound contacts on any of these but Si and Ge, hole barriers, interface energies and the effect of changing the face are unchecked.", "properties": {"electron barrier": {"bar": "missed, with an error in a change of 0.42 eV, against a bar of 0.40 and 1.50 for predicting no change, once two partly finished cases are counted", "least_change_taken_as_resolved": "0.45 eV"}}, "failed": {"a barrier's change between two contacts on one III–V crystal": "an error in a change of 0.22 eV, against a bar of 0.40 and 0.17 for predicting no change", "a barrier's change between two nitrides or other such compounds on Si or Ge": "an error in a change of 0.36 eV, against a bar of 0.40 and 0.26 for predicting no change"}}, "notes": ["every interface is clean and at 0 K; the search lets the outer 3 to 4 Å of each crystal mix, which for a reactive metal can take up most or all of the contact, as that may be only 11 Å thick", "the search is short and can miss the lowest arrangement, and the barriers have no image lowering or band bending", "the k-mesh is shifted to leave out the zone's centre, so states at a band's very edge aren't sampled; a negative barrier means that the Fermi level lies in the band, and its size is rough", "VASP supplied the band edges' small steps from the k-mesh to the true extrema, and the spin–orbit shift", "the two mixed elements' chemical potentials differ as the energies of formation of InP and GaP do, or as nearly as the contact allows", "InGaP₂ is an ordered crystal, which stands for the alloy with equal parts"], "caution": "Some of these results are doubtful; see the notes after them.", "electron_barrier_eV": 0.82, "hole_barrier_eV": 0.91, "hse06_band_gap_eV": 1.73, "interface_energy_J_per_m2": -4.65, "interface_energy_with_no_reservoir_J_per_m2": -4.33, "values_are": "means over the cells", "cells_without_a_result": 0, "barrier_standard_error_eV": 0.14, "barrier_standard_error_is": "from the 0.14 eV by which such a contact's cells usually scatter", "chemical_potentials_against_the_elements_eV": {"In": -0.35, "Ga": -0.64, "P": -0.35, "Sc": 0.0}, "cells": [{"contact_face": "(10-10)", "contact_strains_percent": [4.8, -5.2], "area_angstrom2": 68.6, "formula": "Ga18In19P45Sc36", "electron_barrier_eV": 0.82, "hole_barrier_eV": 0.91, "interface_energy_J_per_m2": -4.65, "rough_electron_barriers_at_the_semiconductors_upper_and_lower_faces_from_the_field_in_its_middle_eV": [0.89, 0.76], "depth_of_the_deepest_atom_whose_bonding_differs_from_the_bulks_angstrom": 6.0, "k_mesh": [4, 4, 1], "largest_force_eV_per_angstrom": 0.091, "relaxation_settled": true, "thickest_mixed_layer_angstrom": 7.4, "contact_atoms": 36, "contact_atoms_over_3.6_angstrom_from_the_semiconductors": 0, "structure_from_the_learned_potential": {"lattice_angstrom": [[4.002, 5.714, 0.0], [-8.004, 5.714, 0.0], [-2.496, -2.212, 37.904]], "species": ["Sc", "Sc", "Sc", "Sc", "P", "P", "P", "Sc", "In", "Sc", "Ga", "Sc", "P", "Sc", "Ga", "P", "P", "Sc", "Sc", "P", "Sc", "P", "Ga", "In", "Sc", "In", "P", "P", "In", "Ga", "P", "Ga", "P", "Ga", "P", "P", "In", "P", "In", "P", "In", "Ga", "P", "Ga", "P", "Ga", "P", "P", "In", "P", "In", "P", "In", "Ga", "P", "Ga", "P", "Ga", "P", "P", "In", "P", "In", "P", "In", "Ga", "P", "Ga", "P", "Ga", "P", "P", "P", "P", "In", "In", "In", "Ga", "Ga", "Ga", "P", "P", "P", "In", "Sc", "In", "Sc", "Sc", "Sc", "In", "P", "P", "Sc", "Sc", "P", "Sc", "P", "Sc", "Sc", "Sc", "P", "Sc", "Sc", "P", "P", "P", "Sc", "Sc", "Sc", "Sc", "Sc", "Sc", "Sc", "Sc", "Sc", "Sc", "Sc", "Sc"], "cartesian_positions_angstrom": [[-2.155, 7.717, -15.224], [-0.069, 1.692, -16.536], [-3.532, 4.214, -14.095], [2.227, 5.32, -14.97], [-1.762, 2.491, -14.795], [-4.314, 6.457, -15.067], [-0.27, 6.176, -14.314], [-5.063, 7.872, -13.034], [-2.336, 9.568, -12.926], [-0.098, 3.718, -13.274], [0.348, 0.792, -13.47], [1.461, 7.166, -12.254], [2.237, 4.577, -12.387], [-2.011, 6.592, -12.187], [-6.228, 5.901, -10.993], [-2.143, 4.09, -11.698], [-4.122, 6.983, -10.716], [-4.363, 4.076, -10.421], [-4.134, 9.734, -10.32], [-0.484, 7.232, -10.34], [0.548, 4.821, -10.23], [2.566, 6.458, -9.83], [-7.867, 7.759, -11.027], [-2.051, 2.582, -8.125], [-2.271, 6.337, -8.684], [-2.669, 9.426, -7.701], [-3.974, 4.352, -7.913], [-0.314, 4.435, -7.911], [2.022, 2.863, -8.205], [-4.002, 5.714, -6.003], [-2.001, 7.021, -6.003], [4.002, 5.714, -6.003], [-6.003, 7.021, -6.003], [0.0, 5.714, -6.003], [2.001, 7.021, -6.003], [-4.002, 4.406, -4.002], [-2.001, 8.57, -4.002], [-4.002, 10.119, -4.002], [2.001, 2.857, -4.002], [0.0, 4.406, -4.002], [-2.001, 2.857, -4.002], [-4.002, 5.714, -2.001], [-2.001, 7.021, -2.001], [4.002, 5.714, -2.001], [-6.003, 7.021, -2.001], [0.0, 5.714, -2.001], [2.001, 7.021, -2.001], [-4.002, 4.406, 0.0], [-2.001, 8.57, 0.0], [-4.002, 10.119, 0.0], [2.001, 2.857, 0.0], [0.0, 4.406, 0.0], [-2.001, 2.857, 0.0], [-4.002, 5.714, 2.001], [-2.001, 7.021, 2.001], [4.002, 5.714, 2.001], [-6.003, 7.021, 2.001], [0.0, 5.714, 2.001], [2.001, 7.021, 2.001], [-4.002, 4.406, 4.002], [-2.001, 8.57, 4.002], [-4.002, 10.119, 4.002], [2.001, 2.857, 4.002], [0.0, 4.406, 4.002], [-2.001, 2.857, 4.002], [-4.002, 5.714, 6.003], [-2.001, 7.021, 6.003], [4.002, 5.714, 6.003], [-6.003, 7.021, 6.003], [0.0, 5.714, 6.003], [2.001, 7.021, 6.003], [0.075, 4.512, 8.025], [-3.939, 9.971, 7.884], [-3.982, 4.608, 8.128], [-1.99, 3.032, 7.86], [-1.84, 8.536, 7.997], [-5.993, 8.412, 8.194], [-0.559, 6.4, 9.431], [-3.731, 10.812, 10.094], [-5.211, 5.99, 12.017], [-2.399, 1.862, 10.086], [-6.689, 7.265, 10.539], [-2.797, 8.802, 11.021], [1.643, 5.095, 10.785], [-0.248, 9.297, 10.606], [-2.301, 6.079, 11.429], [-5.13, 8.727, 12.358], [-2.041, 9.433, 13.358], [-0.884, 2.612, 12.064], [3.324, 5.695, 13.567], [0.629, 3.374, 14.058], [0.494, 8.367, 13.447], [0.237, 5.824, 13.249], [-3.236, 5.11, 14.036], [-3.578, 7.606, 14.402], [1.722, 1.224, 14.93], [-5.245, 4.667, 15.83], [-3.855, 9.601, 15.859], [-0.993, 7.698, 15.706], [-1.629, 2.406, 15.388], [-1.632, 5.034, 16.332], [-3.741, 6.63, 16.822], [1.01, 4.8, 16.262], [2.094, 2.494, 17.304], [3.281, 6.084, 16.806], [-2.479, 8.603, 18.043], [-1.023, 6.424, 18.592], [-4.775, 9.866, 18.912], [-3.633, 3.944, 18.256], [-6.444, 5.736, 18.058], [-4.234, 6.812, 19.786], [0.188, 3.292, 19.265], [-2.078, 9.106, 20.518], [1.904, 6.917, 18.824], [-1.835, 5.318, 21.234], [-4.927, 8.59, 22.212], [0.713, 8.124, 21.534], [-3.485, 11.973, 21.206]]}, "structure_relaxed_in_r2scan": {"lattice_angstrom": [[4.002, 5.714, 0.0], [-8.004, 5.714, 0.0], [-2.619, -2.212, 37.893]], "species": ["Sc", "Sc", "Sc", "Sc", "P", "P", "P", "Sc", "In", "Sc", "Ga", "Sc", "P", "Sc", "Ga", "P", "P", "Sc", "Sc", "P", "Sc", "P", "Ga", "In", "Sc", "In", "P", "P", "In", "Ga", "P", "Ga", "P", "Ga", "P", "P", "In", "P", "In", "P", "In", "Ga", "P", "Ga", "P", "Ga", "P", "P", "In", "P", "In", "P", "In", "Ga", "P", "Ga", "P", "Ga", "P", "P", "In", "P", "In", "P", "In", "Ga", "P", "Ga", "P", "Ga", "P", "P", "P", "P", "In", "In", "In", "Ga", "Ga", "Ga", "P", "P", "P", "In", "Sc", "In", "Sc", "Sc", "Sc", "In", "P", "P", "Sc", "Sc", "P", "Sc", "P", "Sc", "Sc", "Sc", "P", "Sc", "Sc", "P", "P", "P", "Sc", "Sc", "Sc", "Sc", "Sc", "Sc", "Sc", "Sc", "Sc", "Sc", "Sc", "Sc"], "cartesian_positions_angstrom": [[-2.112, 7.692, -15.243], [0.061, 1.752, -16.383], [-3.554, 4.234, -14.102], [2.294, 5.322, -14.88], [-1.79, 2.55, -14.829], [-4.296, 6.47, -15.078], [-0.238, 6.153, -14.294], [-5.03, 7.884, -13.047], [-2.395, 9.579, -12.986], [-0.114, 3.683, -13.255], [0.423, 0.846, -13.415], [1.441, 7.144, -12.273], [2.183, 4.548, -12.346], [-2.044, 6.554, -12.19], [-6.204, 5.905, -11.046], [-2.153, 4.056, -11.692], [-4.129, 6.995, -10.708], [-4.374, 4.058, -10.403], [-4.13, 9.788, -10.326], [-0.507, 7.218, -10.378], [0.511, 4.799, -10.236], [2.502, 6.448, -9.809], [-7.903, 7.724, -10.967], [-2.091, 2.599, -8.126], [-2.284, 6.351, -8.699], [-2.68, 9.386, -7.727], [-4.014, 4.359, -7.899], [-0.309, 4.422, -7.902], [2.025, 2.833, -8.212], [-4.002, 5.714, -6.003], [-2.001, 7.021, -6.003], [4.002, 5.714, -6.003], [-6.003, 7.021, -6.003], [0.0, 5.714, -6.003], [2.001, 7.021, -6.003], [-4.002, 4.406, -4.002], [-2.001, 8.57, -4.002], [-4.002, 10.119, -4.002], [2.001, 2.857, -4.002], [0.0, 4.406, -4.002], [-2.001, 2.857, -4.002], [-4.002, 5.714, -2.001], [-2.001, 7.021, -2.001], [4.002, 5.714, -2.001], [-6.003, 7.021, -2.001], [0.0, 5.714, -2.001], [2.001, 7.021, -2.001], [-4.002, 4.406, 0.0], [-2.001, 8.57, 0.0], [-4.002, 10.119, 0.0], [2.001, 2.857, 0.0], [0.0, 4.406, 0.0], [-2.001, 2.857, 0.0], [-4.002, 5.714, 2.001], [-2.001, 7.021, 2.001], [4.002, 5.714, 2.001], [-6.003, 7.021, 2.001], [0.0, 5.714, 2.001], [2.001, 7.021, 2.001], [-4.002, 4.406, 4.002], [-2.001, 8.57, 4.002], [-4.002, 10.119, 4.002], [2.001, 2.857, 4.002], [0.0, 4.406, 4.002], [-2.001, 2.857, 4.002], [-4.002, 5.714, 6.003], [-2.001, 7.021, 6.003], [4.002, 5.714, 6.003], [-6.003, 7.021, 6.003], [0.0, 5.714, 6.003], [2.001, 7.021, 6.003], [0.084, 4.516, 8.032], [-3.895, 9.944, 7.848], [-3.965, 4.629, 8.135], [-1.983, 3.035, 7.888], [-1.793, 8.501, 8.024], [-5.981, 8.437, 8.178], [-0.566, 6.39, 9.474], [-3.698, 10.793, 10.042], [-5.251, 5.958, 11.993], [-2.422, 1.85, 10.119], [-6.669, 7.271, 10.495], [-2.801, 8.752, 11.039], [1.752, 5.093, 10.802], [-0.256, 9.312, 10.614], [-2.347, 6.085, 11.426], [-5.097, 8.705, 12.378], [-2.059, 9.443, 13.34], [-0.79, 2.573, 12.019], [3.306, 5.693, 13.564], [0.603, 3.413, 14.07], [0.477, 8.389, 13.45], [0.249, 5.84, 13.167], [-3.275, 5.127, 14.035], [-3.606, 7.63, 14.403], [1.681, 1.234, 14.942], [-5.281, 4.685, 15.825], [-3.87, 9.607, 15.872], [-1.032, 7.679, 15.64], [-1.65, 2.429, 15.351], [-1.691, 5.051, 16.309], [-3.763, 6.654, 16.815], [0.972, 4.807, 16.274], [2.099, 2.535, 17.318], [3.252, 6.093, 16.778], [-2.478, 8.63, 18.031], [-1.045, 6.407, 18.588], [-4.755, 9.947, 18.909], [-3.672, 3.984, 18.248], [-6.48, 5.79, 18.041], [-4.314, 6.874, 19.758], [0.376, 3.25, 19.481], [-2.073, 9.112, 20.524], [1.946, 6.973, 18.825], [-1.938, 5.302, 21.2], [-5.026, 8.575, 22.178], [0.642, 8.105, 21.525], [-3.509, 11.97, 21.19]]}}], "notes_on_the_results": {"notes": ["in cell 1 the two interfaces together are rich in the semiconductor's anions, as the search could choose among a face's endings and add atoms; a real contact with fewer to draw on could have another barrier", "in cell 1 none of the contact's atoms is clear of the semiconductor's, so the Fermi level is the reacted layer's, which needn't be a metal", "in its cell the two crystals have mixed, so the interface isn't abrupt: the barrier there is that of the mixed layer found, and not of the contact's own crystal and face, and the interface energy includes the heat of that reaction, as far as this thin cell and short search let it go", "the search could add or remove atoms at the chemical potentials given, as if from a reservoir, and the interface energy includes what that gained; had the two crystals been their only source, with pure elements left over or the alloy's proportions shifted, the same cells would give −4.33 J/m², or less if those elements reacted in turn", "in cell 1 the thin contact has sheared, changed its structure or lost its order, as most atoms in its middle have left its crystal's sites, and the interface energy includes what that gained"]}, "run_times": ["structure search with the learned potential PET-MAD, 6 runs (118 to 212 atoms): 601 to 1,111 s each on 16 vCPUs (AMD EPYC).", "r²SCAN relaxation in our DFT code (118 atoms): 103 s on 16 vCPUs (Intel Xeon).", "r²SCAN single point in our DFT code (118 atoms): 596 s on 16 vCPUs (AMD EPYC)."]}